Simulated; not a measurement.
{"formula": "YPtGa4", "space_group": "P-1", "property": "relaxed structure and formation energy", "method": {"name": "r²SCAN", "program": "dft", "known_error": "On alloys and other crystals with few anions or none in our tests, it missed measured formation enthalpies by 0.05 eV per atom and volumes by 1.5% on average. Its competing phases and elements may have used any of our builds. Put on one zero, their energies agreed within 0.13 meV per atom in nine of ten, but about one magnetic run in fifty ended in another state."}, "notes": ["A learned potential took the relaxation's first steps, and DFT finished it. No distortion of lower symmetry was looked for, except any that an order of spins or orbitals brings, so the crystal may be unstable against one.", "The values with spin–orbit coupling rest on a further run, with no atom moved. All the others leave it out.", "The hull is built from a list of measured and predicted phases of these elements, in the same method. Most of those were relaxed by a learned potential and then loosely by DFT, which in a few left the potential's cell as it was.", "In our tests the cohesive energies of 22 transition metals missed by 0.4 eV per atom on average, and a compound carries its elements' errors in proportion.", "The states at the Fermi level are averaged over about 0.1 eV.", "A label such as Pt1 counts that element's sites, in the structure's order.", "The formation energy is relative to hcp Y (ferromagnetic in r²SCAN, unlike the real metal; the moments lower that metal by about 40 meV per Y atom), fcc Pt and α-Ga."], "values": {"formation_energy_eV_per_atom": -0.625, "energy_above_hull_meV_per_atom": 95, "cohesive_energy_eV_per_atom": 4.15, "band_gap_eV": 0.0, "states_at_fermi_level_per_eV_per_atom": 0.26, "unenhanced_sommerfeld_coefficient_mJ_per_K2_per_mol_of_atoms": 0.61, "density_g_per_cm3": 8.53, "volume_Å3_per_atom": 18.27, "magnetic_order": "none", "formation_energy_with_spin_orbit_eV_per_atom": -0.618, "band_gap_with_spin_orbit_eV": 0.0, "states_at_fermi_level_with_spin_orbit_per_eV_per_atom": 0.26, "dimensions_of_bonding": 3, "is_polar": false, "nearest_neighbours_Å": {"Pt–Ga": 2.48, "Ga–Ga": 2.52, "Y–Ga": 2.93}, "neighbours": {"Y": "10 Ga at 2.93 to 3.17 Å and 1 Pt at 3.21 Å", "Pt1": "8 Ga at 2.48 to 2.73 Å", "Pt2": "8 Ga at 2.61 to 2.82 Å and 2 Y at 3.21 Å", "Ga1": "5 Ga at 2.56 to 3.18 Å, 3 Pt (1 at 2.57, 1 at 2.69 and 1 at 2.82 Å) and 2 Y at 2.99 and 3.17 Å", "Ga2": "5 Ga at 2.63 to 2.95 Å, 1 Pt at 2.73 Å and 2 Y at 2.97 and 3.03 Å", "Ga3": "4 Ga at 2.52 to 2.68 Å, 1 Pt at 2.61 Å and 4 Y at 3.02 to 3.14 Å", "Ga4": "3 Pt (1 at 2.48, 1 at 2.61 and 1 at 2.73 Å), 4 Ga (2 at 2.71, 1 at 2.76 and 1 at 3.18 Å) and 2 Y at 2.93 and 3.01 Å"}, "shortest_distances_of_other_pairs_Å": {"Y–Y": 3.73}, "lowest_mixture_of_other_formulas": [{"formula": "Y4Pt3Ga16", "space_group": "P4/mmm", "share_of_atoms": 0.767, "formation_energy_eV_per_atom": -0.674, "structure_is_from": "Alexandria"}, {"formula": "YPt2Ga4", "space_group": "Pnma", "share_of_atoms": 0.233, "formation_energy_eV_per_atom": -0.869, "structure_is_from": "Alexandria"}], "energy_above_that_mixture_meV_per_atom": 95}, "structure": {"cell": {"a": 4.278, "b": 6.732, "c": 7.668, "alpha": 93.65, "beta": 94.57, "gamma": 93.48}, "sites": [["Y", "2i", 0.0169, 0.3299, 0.6827], ["Pt", "1a", 0, 0, 0], ["Pt", "1f", 0.5, 0, 0.5], ["Ga", "2i", 0.0334, 0.8596, 0.6824], ["Ga", "2i", 0.2555, 0.3829, 0.0584], ["Ga", "2i", 0.4793, 0.3566, 0.3852], ["Ga", "2i", 0.4936, 0.8965, 0.1496]], "relaxed_in": "r²SCAN", "before_relaxation": {"source": "a calculated one from the Alexandria database", "space_group": "P-1", "cell": {"a": 4.322, "b": 6.766, "c": 7.764, "alpha": 93.21, "beta": 94.92, "gamma": 93.7}, "sites": [["Y", "2i", 0.0172, 0.3258, 0.677], ["Pt", "1a", 0, 0, 0], ["Pt", "1f", 0.5, 0, 0.5], ["Ga", "2i", 0.0343, 0.8593, 0.6853], ["Ga", "2i", 0.2437, 0.3877, 0.0573], ["Ga", "2i", 0.4804, 0.3584, 0.3834], ["Ga", "2i", 0.4901, 0.8895, 0.1478]]}}, "notes_on_the_results": {"notes": ["Another structure of this formula, one built by analogy with a form of YNiGa₄, in space group Cmcm, lies 79 meV per atom below the crystal. That structure has a formation energy of −0.703 eV per atom and 18.1 Å³ per atom, and is listed with 12 atoms in its primitive cell. On its own mesh of k-points, that structure's gap is zero in r²SCAN.", "No lower state came from starting with parallel or opposed spins.", "Its electrons could fill whole bands, but these overlap the next by at least 1.66 eV."]}, "run_times": {"relaxation_and_ground_state": ["The learned potential PET-MAD, first guess at the structure, which DFT may not use (12 atoms): 14 s on 4 vCPUs (AMD EPYC).", "r²SCAN single point (12 atoms, 48 k-points, spin-polarised): 31 s on 4 vCPUs (Intel Xeon).", "r²SCAN single point, 11 runs: from 13 s (12 atoms, 168 k-points, light settings) to 77 s (24 atoms, 80 k-points, spin-polarised, light settings) on 16 vCPUs (Intel Xeon), summing to 6.2 min.", "r²SCAN relaxation (12 atoms, 192 k-points, 8 steps): 38 s on 16 vCPUs (Intel Xeon).", "r²SCAN single point with band energies (12 atoms, 216 k-points, bands at 514 k-points): 41 s on 16 vCPUs (Intel Xeon).", "r²SCAN single point with density of states (12 atoms, 84 k-points, 672-point k-mesh for the density of states): 13 s on 16 vCPUs (Intel Xeon).", "r²SCAN+SOC single point with density of states (12 atoms, 84 k-points, 672-point k-mesh for the density of states): 1.8 min on 16 vCPUs (Intel Xeon).", "Together these used 2.6 vCPU-hours."]}}